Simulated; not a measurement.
{"formula": "CrMn5Co2", "space_group": "I4/mmm", "property": "optical response and colour of a metal", "method": {"name": "r²SCAN", "program": "dft", "known_error": "In our tests on 21 metals, its reflectance near 633 nm missed the measured one by 4 percentage points in the median, but by 19 to 28 in copper, TiN and AuAl₂, and in an earlier test by 38 in VN."}, "notes": ["The spectrum is that of independent particles, without local fields or spin–orbit coupling. The free electrons' damping isn't calculated, but taken as 0.1 eV. The transitions between bands are smeared by 0.1 eV, and their lifetimes, which would smooth peaks and dips, are left out.", "A reflectance is a flat surface's at normal incidence, and the colour is that of its mirror reflection in daylight. They and ε are means over polarisations. The film is free-standing and has that mean ε, and the sunlight is AM1.5G. The sphere is far smaller than the wavelength, and a value for a range is a mean over photon energy. The dip is the lowest clear local minimum from 390 to 750 nm, and its place is only rough.", "These are the figures of the magnetic order that is given, and can change much with that order. The plasma energy and colour can be far off if the moments are false.", "The lowest plasmon is taken as the first energy at which ε₁ rises through zero with an ε₂ under 2, or under 5 if that zero is sharp. The strongest peak of energy loss can lie far higher. Over 8 eV ε₁ often grazes zero, so the plasmon can be many eV wide, and another zero could have counted. Its energy hasn't been tested against measurement.", "The remaining notes are on the crystal's structure and ground state.", "r²SCAN puts the magnetic metals Cr, Fe and Co too low in energy beside many of their compounds, so one that has been made can seem unstable, most of all where that element is among its competing phases.", "r²SCAN can give a metal moments that are too large, or that the real one lacks, and can choose the wrong order.", "r²SCAN's large moments on Mn made several metals' volumes over 5% too large in our tests."], "values": {"unscreened_plasma_energy_of_free_electrons_eV": 2.8, "least_unscreened_plasma_energy_over_polarisations_eV": 2.73, "polarisation_of_plasmon_and_onset": "none, as they are those of the mean ε", "lowest_plasmon_eV": 14.76, "interband_onset_eV": null, "reflectance_percent": {"450 nm": 55, "550 nm": 52, "633 nm": 53, "650 nm": 53}, "permittivity_at_633_nm": {"ε1": 8.5, "ε2": 25}, "dip_in_reflectance": {"wavelength_nm": 560, "reflectance_percent": 52}, "interband_ε2": {"0.5 eV": 23, "0.75 eV": 27, "1 eV": 29, "1.25 eV": 34, "1.5 eV": 28, "2 eV": 24, "3 eV": 23, "5 eV": 7.6}, "colour_CIELAB": {"L*": 78, "a*": 0, "b*": -2, "C*": 2}, "sunlight_absorbed_by_an_opaque_piece_percent": 45, "daylight_through_a_10_nm_film_percent": 18, "width_of_hyperbolic_range_eV": 0.0, "absorption_of_a_small_sphere_in_water_um2_per_um3": {"400 to 700 nm": 9.8, "700 to 1350 nm": 3.7}, "mean_interband_ε2_from_800_to_2500_nm": 29}, "structure": {"cell": {"a": 5.705, "c": 6.292}, "sites": [["Cr", "2a", 0, 0, 0], ["Mn", "2b", 0, 0, 0.5], ["Mn", "8f", 0.25, 0.25, 0.25], ["Co", "4c", 0, 0.5, 0]], "relaxed_in": "r²SCAN", "starting_structure": "a calculated one from the Alexandria database"}, "ground_state": {"method": "r²SCAN", "program": "dft", "energy_above_hull_meV_per_atom": 39, "magnetic_order": "ferrimagnetic"}, "notes_on_the_results": {"notes": ["The free electrons' plasma energy is 2.80 eV (2.8 across c and 2.7 along c). The mean ε₁ first rises through zero at 0.46 eV, but with an ε₂ of 31 that is too damped to count as a plasmon. The lowest zero that is sharp, or has little loss, is the plasmon at 14.76 eV.", "Up to 8 eV, the mean ε₂ of the transitions between bands has a local peak of 35 at 1.2 eV. It is already over 1 at 0.3 eV, the lowest energy that is looked at, so no onset is given. A clear window, in which it stays under 1 just above the plasmon, is looked for only where the plasmon lies under 5 eV.", "The absorption of a small sphere of it in water has no strong, clear peak between 0.5 and 5 eV, but rises to 66 μm² per μm³ by 5 eV. The sphere's plasmon needs ε₁ near −3.5 and a small ε₂.", "From 2.88 eV to 3.02 eV, ε₁ is negative for one polarisation and positive for another. But to count as hyperbolic it has to be larger in size than ε₂ in both, and no such range is 0.05 eV wide. Within that stretch it comes nearest at 2.95 eV, where ε is −1.6 + 22i across c and 1.5 + 24i along c."]}, "run_times": {"this_property": ["r²SCAN single point with independent-particle optics (8 atoms, 864 k-points, 143 bands, k·p interpolation between the k-points, spin-polarised): 3.7 min on 4 vCPUs (AMD EPYC)."]}}